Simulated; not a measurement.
{"formula": "Cu4TiTe4", "space_group": "I-42m", "property": "spin–orbit splittings at the band edges", "method": {"name": "r²SCAN with spin–orbit coupling", "program": "dft", "known_error": "In our tests on 11 semiconductors with no atom heavier than tellurium, r²SCAN's split-off energies were typically 5% under the measured ones (in Carrier and Wei, arXiv:cond-mat/0403409), while its gaps are usually too narrow, and its spin splittings have had only one test against measurement (Sakano et al., arXiv:1205.3005)."}, "notes": ["The bands, and so the gap, were made self-consistent with spin–orbit coupling, with no atom moved.", "Coordinates of k are in the reciprocal axes of the conventional cell.", "The remaining notes are on the crystal's structure and ground state.", "r²SCAN puts Cu's and Ag's filled d levels too high, so such a compound's gap is typically 0.6 to 1.1 eV too narrow, and can close."], "structure": {"cell": {"a": 5.959, "c": 12.052}, "sites": [["Cu", "4c", 0, 0.5, 0], ["Cu", "4e", 0, 0, 0.2367], ["Ti", "2a", 0, 0, 0], ["Te", "8i", 0.2426, 0.2426, 0.3745]], "relaxed_in": "r²SCAN", "starting_structure": "a calculated one, made by putting other elements into a structure from the Materials Project or the Crystallography Open Database and relaxing it with the learned potential PET-OMat"}, "values": {"r²SCAN_gap_without_the_coupling_eV": 1.08, "r²SCAN_gap_with_the_coupling_eV": 1.01, "valence_top_at": "near k = (0.45, 0.44, 0.01)", "conduction_bottom_at": "near k = (0.18, 0.18, 1)", "valence_split_off_energy_eV": 0.16, "valence_spin_splitting_meV": 150, "valence_spin_splitting_coefficient_α_eV_Å": 1.3, "conduction_spin_splitting_meV": 12}, "ground_state": {"method": "r²SCAN", "program": "dft", "energy_above_hull_meV_per_atom": 0, "magnetic_order": "none"}, "notes_on_the_results": {"notes": ["Without the coupling, the valence edge at Γ has three levels within 184 meV. With it, the second pair of levels there lies 84 meV lower than the first, and the third 275 meV lower. That fits one threefold level which the crystal field has split, with a split-off energy of 161 meV, though the levels' orbitals weren't examined.", "Without the coupling, the conduction edge isn't a threefold level that lies clear of the other bands, so it gets no split-off energy.", "Spins at the valence edge: the band's two branches lie 146 meV apart. The edge lies 0.082 Å⁻¹ from the zone-boundary point k = (0.5, 0.5, 0), where time reversal makes them meet, and 52 meV higher than the band there. Near that point they part by 2αk, with a linear coefficient α of 1.28 eV Å along [1 1 0] and next to nothing across it. The spins keep mostly to one axis, along [1 −1 0]. Their component along it makes up 100% of their squared length, with each direction of k weighted by its splitting squared. The points that are equivalent to it, or nearly, have other axes, and over them all the share is 50%. Rashba's pattern makes up 49% of the spins' squared length, with the same weights.", "Spins at the conduction edge: the band's two branches lie 12 meV apart. The edge is a valley away from the k-points at which time reversal makes them meet, so it has no linear coefficient."]}, "run_times": {"this_property": ["r²SCAN+SOC single point with band energies (9 atoms, 75 k-points, with a search for the band edges over many further k-points): 41 s on 16 vCPUs (AMD EPYC)."]}}